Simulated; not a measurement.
{"formula": "Ag5IO6", "space_group": "R-3c", "property": "an insulator's quasiparticle gap, as photoemission measures it", "method": {"name": "a repeat of G₀W₀, starting from the crystal as relaxed in r²SCAN", "program": "VASP 6.6.1", "settings": {"start": "r²SCAN"}, "as_run": ["G₀W₀ was repeated only on a coarser k-mesh and with the smaller bases, with no estimate of the repeat's own error. The corrections for finer meshes and for the largest basis are our DFT code's in both results, and are unchecked."], "by_quantity": ["band gap, least direct gap: G₀W₀ from r²SCAN"], "the_first_calculation_in_general": "One step of many-body perturbation theory corrects a starting functional's band edges for screened exchange and correlation. Excitons, phonons and spin–orbit coupling, which usually lower absorption edges, are left out. Started from r²SCAN it averaged 0.1 eV above 24 simple solids' measured gaps, and started from HSE06 0.3, scattering by 0.2. From r²SCAN, shallow filled d levels left gaps too narrow, by 1.4 eV in CuCl and 0.5 in ZnO, probably partly because our basis is incomplete. Our DFT code calculates the quasiparticle levels. Our own scripts extrapolate them in plane waves and k-points, interpolate the corrections onto the crystal's denser bands, and for heavy atoms may estimate spin–orbit coupling from its effect in r²SCAN."}, "notes": ["VASP repeated G₀W₀ from r²SCAN on the ground state's structure, with its own PAW files, on 4 k-points. VASP also repeated the runs that extrapolate the basis, up to a cutoff of 165 eV in the screening, on a coarse mesh. The corrections for finer meshes and higher cutoffs are our DFT code's."], "caution": "Some of these results are doubtful; see the notes after them.", "values": {"band_gap_by_G₀W₀_from_r²SCAN_in_eV": 1.2, "least_direct_gap_by_G₀W₀_from_r²SCAN_in_eV": 1.23, "excess_of_the_least_direct_gap_over_the_band_gap_by_G₀W₀_from_r²SCAN_in_eV": 0.03}, "structure": {"cell": {"a": 5.9, "c": 32.557}, "sites": [["Ag", "12c", 0, 0, 0.1486], ["Ag", "18e", 0.2962, 0, 0.25], ["I", "6b", 0, 0, 0], ["O", "36f", 0.051, 0.2873, 0.4666]], "relaxed_in": "r²SCAN", "starting_structure": "a measured one from the Crystallography Open Database"}, "notes_on_the_results": {"notes": ["Band gap by G₀W₀: 1.20 eV with VASP's runs in place of those of our DFT code, against 1.13 from our DFT code alone. The least direct gap is 1.23 eV, against 1.15.", "G₀W₀ was repeated only on a coarser k-mesh and with the smaller bases, with no estimate of the repeat's own error. The corrections for finer meshes and for the largest basis are our DFT code's in both results, and are unchecked."]}, "run_times": {"this_calculation": ["VASP, G₀W₀@r²SCAN quasiparticle energies with their ground state, 2 runs (24 atoms, 4 k-points): 10 min (896 bands, 100 eV screening cutoff) and 10 min (960 bands, 105 eV screening cutoff) on 16 vCPUs (Intel Xeon).", "VASP, G₀W₀@r²SCAN quasiparticle energies with their ground state (24 atoms, 4 k-points, 1,740 bands, 165 eV screening cutoff): 15 min on 60 vCPUs (Intel Xeon).", "Together these used 20 vCPU-hours."]}}